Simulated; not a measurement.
{"property": "core-level binding energies and their shifts (XPS)", "surface": "bare Ru(0001)", "species": "What this step leaves on the surface.", "step": "Dissociative adsorption, on bare Ru(0001): N₂H₄ dissociates at its N–N bond", "equation": "N₂H₄ → NH₂* + NH₂*", "notation": "A star marks what is bound to the surface.", "molecules": ["N₂H₄, hydrazine"], "structure_from": "r²SCAN+rVV10 in our DFT code relaxed it, after a search with a learned potential. In that functional the step's energy is -3.60 eV, where a negative one is downhill. That doesn't show that the step occurs, and the product may have lower forms.", "series": ["Core levels after a step on several surfaces: N₂H₄ dissociates at its N–N bond, changing the surface"], "slab": "The slab was cut from the bulk crystal, with 4 atomic layers. The lowest 2 are held at the bulk's places. Here its cell has 64 Ru, 2 N and 4 H in all, on 1.01 nm², which makes 0.99 of the added species per nm².", "definition": "A binding energy is the energy that takes one electron out of that atom's core shell, with the other electrons relaxed and the nuclei held, as in the main line of an X-ray photoelectron spectrum (XPS). It counts from the Fermi level. For a shift from a gas, the clean face's work function is added. A shift is this line less the other, so that a positive one is a higher binding energy. Its initial-state part is the change in the depth of the shell's Kohn–Sham level without a hole, and its final-state part is the rest, which is negative where the hole is better screened. Satellites, multiplets and vibrations are left out.", "method": "Plane-wave PAW DFT in VASP 6.6.1, in r²SCAN, RPBE and PBEsol, all on that one structure, with a cutoff of 450 eV, real-space projectors, Gaussian smearing of 0.15 eV, a shifted 3×3 mesh, and the Coulomb kernel cut off across the vacuum. The PAW files are Ru, N_GW and H. Each energy is the difference of two self-consistent total energies, with and without the hole (ΔSCF). The hole is spherical and has no spin, and the rest of the core is frozen. The runs have no spin. The electron goes to the Fermi level. Our own classical correction, for a charge and its mirror image with the calculated dipole, takes out the repulsion of the hole's periodic images. Charges are Bader's, from critic2, and count the hole's own. They're only a rough guide to a shift, since a hole makes its atom's basin swell, and the border between two atoms of one element moves easily. So a species' gain of Bader electrons overstates what the hole draws from the slab, most of all where its atom is bonded to the surface. A bond here is a distance within about 0.4 Å of the sum of two covalent radii.", "scale": "The calculation gives only differences, so each functional is made to match one measured line of each element, which no shift depends on: N 1s at 405.52 eV in NH3 gas (as given by Jana and Herbert, 2023); Ru 3d5/2 at 280 eV from the Fermi level in ruthenium (as given by the X-Ray Data Booklet).", "known_errors": "Our lab check was on faces of metals, clean and with atoms or small molecules. r²SCAN missed 19 measured shifts of the substrate's own top atoms by 0.07 eV on average, or 20% of their mean size (RPBE by 0.06 eV and PBEsol by 0.06 eV), and by 0.1 at most, and had the right sign in 15 of the 15 of 0.2 eV or more. It missed 34 binding energies by 0.20 eV on average, or 0.05% (RPBE by 0.26 eV and PBEsol by 0.27 eV), and by 0.7 at most. In a change of those from one species or surface to another it missed by 0.29 eV, or 23% of the changes' mean size. That met our own marks. On the molecules by which we chose the PAW files, r²SCAN's shifts differed on average from those of all-electron PySCF, whose whole core relaxes, by 0.04 eV for N (1%; 8 molecules; 0.02 eV in the final-state part alone) and 0.34 eV for Ru (5%; 3 molecules; 0.07 eV in the final-state part alone). In tests on Al, Cu or Ru, a line moved by 0.02 eV on average and 0.07 at most with the holes twice as far apart, at the same coverage (6 holes, in PBEsol); by 0.01 eV on average and 0.02 at most with a finer k-mesh (6 holes, in PBEsol); by 0.04 eV on average and 0.14 at most with a cutoff of 600 eV and exact projectors (6 holes, in r²SCAN). At the top of a tall species the holes' distance moved one by 0.11 eV. No thicker slab of a metal was tested. No shift of a surface species from a free molecule was checked against measurements, and such a one also has the error of the face's vacuum level. The lines are for this coverage, and include the field of the species in the other cells. In three PBEsol tests outside metals, a quarter of the coverage moved a line by 0.14 to 0.37 eV, or 14 to 27% of the species' change to the vacuum level. A line also depends on its structure: bonds 0.02 Å shorter moved one molecule's Hf 4f by 0.22 eV.", "substrate": {"about": "Its own lines are of a hole in a supercell of 96 atoms of the bulk crystal, at the slab's calculated lattice. The scales' crystals have lattices of their own, so even a pure metal's line can differ a little from the one that sets its scale.", "binding_energy_eV": {"Ru 3d5/2": {"r²SCAN": 279.99, "RPBE": 280.0, "PBEsol": 279.99}}, "clean_face's_work_function_eV": {"r²SCAN": 5.05, "RPBE": 4.87, "PBEsol": 5.17}, "work_function_with_the_species_in_r²SCAN_eV": 4.2}, "lines": [{"line": "N 1s", "atom": "N1", "which_is": "N in NH2, bonded to 2 H, and to 2 Ru of the surface", "atoms_like_it_with_itself": 2, "bond_lengths_ang": {"H": [1.02, 1.02], "surface Ru": [2.11, 2.11]}, "height_over_the_clean_face's_outermost_heavy_atom_ang": 1.7, "binding_energy_eV": {"r²SCAN": 398.0, "RPBE": 398.06, "PBEsol": 398.14}, "shifts": [{"from": "free N2H4's N bonded to 2 H and N", "eV": {"r²SCAN": -2.91, "RPBE": -3.0, "PBEsol": -2.69}, "initial-state_part_in_r²SCAN_eV": 1.39, "final-state_part_in_r²SCAN_eV": -4.3}], "in_r²SCAN": {"bader_charge_without_and_with_the_hole_e": [-1.15, -1.24], "species'_gain_of_bader_electrons_with_the_hole": 0.62, "correction_for_the_hole's_images_already_included_eV": -0.01}}, {"line": "Ru 3d5/2", "atom": "Ru2", "which_is": "surface Ru bonded to 9 Ru, and to N of the species", "atoms_like_it_with_itself": 4, "bond_lengths_ang": {"Ru": "2.60 to 2.79", "species N": [2.11]}, "height_over_the_clean_face's_outermost_heavy_atom_ang": 0.1, "binding_energy_eV": {"r²SCAN": 279.84, "RPBE": 279.84, "PBEsol": 279.86}, "shifts": [{"from": "the substrate's own line", "eV": {"r²SCAN": -0.16, "RPBE": -0.15, "PBEsol": -0.14}, "initial-state_part_in_r²SCAN_eV": -0.1, "final-state_part_in_r²SCAN_eV": -0.06}], "in_r²SCAN": {"bader_charge_without_and_with_the_hole_e": [0.14, -0.15], "correction_for_the_hole's_images_already_included_eV": 0.0}}], "agreement_of_the_functionals": {"shifts_whose_sign_they_agree_on": 2, "shifts_whose_sign_they_disagree_on": 0, "their_mean_span": "0.16 eV, or 11% of the shifts' mean size"}, "clean_face's_top_atoms'_binding_energies_in_r²SCAN_eV": ["Ru bonded to 9 Ru, 0.0 Å deep: 279.65", "Ru bonded to 12 Ru, 2.0 Å deep: 280.16"], "structure": {"about": "In Å, with z along the outward normal. The atoms with lines are numbered, and the rest of the species and the slab's nearest atoms follow.", "cell_ang": [[10.788, 0.0, 0.0], [-5.394, 9.343, 0.0], [0.0, 0.0, 19.0]], "atoms": ["N1 0.00 0.00 0.00", "Ru2 -4.09 0.05 -1.66", "N -5.39 0.00 0.00", "H -5.39 0.82 0.60", "H -5.39 -0.83 0.59", "H 0.00 0.82 0.60", "H 0.00 -0.82 0.59", "Ru 1.30 0.05 -1.66", "Ru -6.70 0.05 -1.66", "Ru -1.30 0.05 -1.66", "Ru -5.39 0.83 -3.77", "Ru -4.03 -1.49 -3.77", "Ru -2.70 0.83 -3.77", "Ru -5.39 -2.33 -1.75", "Ru -2.70 -2.30 -1.71", "Ru -5.39 2.45 -1.74", "Ru -2.70 2.41 -1.73", "Ru 0.00 -2.33 -1.75", "Ru 0.00 2.45 -1.74"]}, "run_times": ["the ground state of a slab in VASP, in PBEsol and then RPBE and then r²SCAN (70 atoms): 1,162 s on 16 vCPUs (Intel Xeon).", "a core hole of a slab in VASP, in PBEsol and then RPBE and then r²SCAN, 2 runs (70 atoms): 1,255 to 1,611 s each on 16 vCPUs (AMD EPYC)."]}